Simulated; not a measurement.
{"formula": "Ti4CrIr3", "space_group": "P4/mmm", "property": "optical response and colour of a metal", "method": {"name": "r²SCAN", "program": "dft", "known_error": "In our tests on 21 metals, its reflectance near 633 nm missed the measured one by 4 percentage points in the median, but by 19 to 28 in copper, TiN and AuAl₂, and in an earlier test by 38 in VN."}, "notes": ["The spectrum is that of independent particles, without local fields or spin–orbit coupling. The free electrons' damping isn't calculated, but taken as 0.1 eV. The transitions between bands are smeared by 0.1 eV, and their lifetimes, which would smooth peaks and dips, are left out.", "A reflectance is a flat surface's at normal incidence, and the colour is that of its mirror reflection in daylight. They and ε are means over polarisations. The film is free-standing and has that mean ε, and the sunlight is AM1.5G. The sphere is far smaller than the wavelength, and a value for a range is a mean over photon energy. The dip is the lowest clear local minimum from 390 to 750 nm, and its place is only rough.", "These are the figures of the magnetic order that is given, and can change much with that order. The plasma energy and colour can be far off if the moments are false.", "The lowest plasmon is taken as the first energy at which ε₁ rises through zero with an ε₂ under 2, or under 5 if that zero is sharp. The strongest peak of energy loss can lie far higher. Over 8 eV ε₁ often grazes zero, so the plasmon can be many eV wide, and another zero could have counted. Its energy hasn't been tested against measurement.", "The remaining notes are on the crystal's structure and ground state.", "r²SCAN puts the magnetic metals Cr, Fe and Co too low in energy beside many of their compounds, so one that has been made can seem unstable, most of all where that element is among its competing phases.", "r²SCAN can give a metal moments that are too large, or that the real one lacks, and can choose the wrong order."], "caution": "The crystal's structure or ground state is in some doubt; see the notes after the results.", "structure": {"cell": {"a": 3.094, "c": 12.198}, "sites": [["Ti", "2g", 0, 0, 0.1168], ["Ti", "2g", 0, 0, 0.3728], ["Cr", "1c", 0.5, 0.5, 0], ["Ir", "1d", 0.5, 0.5, 0.5], ["Ir", "2h", 0.5, 0.5, 0.2507]], "relaxed_in": "r²SCAN", "starting_structure": "a calculated one from the Alexandria database"}, "values": {"unscreened_plasma_energy_of_free_electrons_eV": 4.02, "least_unscreened_plasma_energy_over_polarisations_eV": 2.32, "polarisation_of_plasmon_and_onset": "across c", "lowest_plasmon_eV": 12.28, "interband_onset_eV": null, "reflectance_percent": {"450 nm": 52, "550 nm": 52, "633 nm": 53, "650 nm": 53}, "permittivity_at_633_nm": {"ε1": 6.1, "ε2": 24}, "dip_in_reflectance": {"wavelength_nm": 410, "reflectance_percent": 50}, "interband_ε2": {"0.5 eV": 61, "0.75 eV": 43, "1 eV": 35, "1.25 eV": 28, "1.5 eV": 27, "2 eV": 23, "3 eV": 20, "5 eV": 15}, "colour_CIELAB": {"L*": 77, "a*": -1, "b*": 0, "C*": 1}, "sunlight_absorbed_by_an_opaque_piece_percent": 43, "daylight_through_a_10_nm_film_percent": 19, "width_of_hyperbolic_range_eV": 0.0, "absorption_of_a_small_sphere_in_water_um2_per_um3": {"400 to 700 nm": 9.8, "700 to 1350 nm": 4.6}, "mean_interband_ε2_from_800_to_2500_nm": 37}, "ground_state": {"method": "r²SCAN", "program": "dft", "energy_above_hull_meV_per_atom": 76, "magnetic_order": "ferrimagnetic", "kind_of_order_is_decided_in_this_method": false}, "notes_on_the_results": {"notes": ["The free electrons' plasma energy is 4.02 eV (4.6 across c and 2.3 along c). The plasmon is given for light polarised across c, where the crystal conducts best. That polarisation's ε₁ first rises through zero at 1.28 eV, but with an ε₂ of 25 that is too damped to count as a plasmon. The lowest zero that is sharp, or has little loss, is the plasmon at 12.28 eV.", "Up to 8 eV, the mean ε₂ of the transitions between bands has a local peak of 25 at 3.5 eV. For light polarised across c, the ε₂ of the transitions between bands is already over 1 at 0.3 eV, the lowest energy that is looked at, so no onset is given. A clear window, in which it stays under 1 just above the plasmon, is looked for only where the plasmon lies under 5 eV.", "At 633 nm, depending on the polarisation, it reflects 50% across c and 59% along c, a contrast of 9 points.", "The absorption of a small sphere of it in water has no strong, clear peak between 0.5 and 5 eV, but rises to 34 μm² per μm³ by 5 eV. The sphere's plasmon needs ε₁ near −3.5 and a small ε₂.", "From 0.41 eV to 1.27 eV, ε₁ is negative for one polarisation and positive for another, and that is the widest of several such stretches. But to count as hyperbolic it has to be larger in size than ε₂ in both, and no such range is 0.05 eV wide. Within that stretch it comes nearest at 0.56 eV, where ε is −56 + 69i across c and 18 + 62i along c.", "The remaining notes are on the crystal's structure and ground state.", "The magnetic order is undecided, since the lowest states are too close to rank with confidence."]}, "run_times": {"this_property": ["r²SCAN single point with independent-particle optics (8 atoms, 726 k-points, 363-point k-mesh for the optics, 138 bands, k·p interpolation between the k-points, spin-polarised): 2.8 min on 4 vCPUs (AMD EPYC)."]}}